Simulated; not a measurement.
{"formula": "LiCu2F6", "space_group": "P4_2/mnm", "property": "magnetic ground state among collinear orders", "method": {"name": "r²SCAN", "program": "dft", "known_error": "On insulators without a U in our tests, it told rightly whether a magnet has a net moment or is an antiferromagnet in 124 of 135, missed measured ordered moments by 0.4 μB on average, and gave an order to 9 of 22 that really have none. Its competing phases and elements may have used any of our builds. Put on one zero, their energies agreed within 0.13 meV per atom in nine of ten, but about one magnetic run in fifty ended in another state."}, "notes": ["The moments are spins alone, and a site's is that within a sphere whose radius is about 0.4 of its atom's shortest bond.", "A label such as F2 counts that element's sites, in the structure's order."], "caution": "Some of these results are doubtful; see the notes after them.", "structure": {"cell": {"a": 4.625, "c": 8.86}, "sites": [["Li", "2a", 0, 0, 0], ["Cu", "4e", 0, 0, 0.3318], ["F", "4f", 0.3101, 0.3101, 0], ["F", "8j", 0.3022, 0.3022, 0.3264]], "relaxed_in": "r²SCAN", "starting_structure": "a calculated one from the Materials Project"}, "values": {"magnetic_order": "antiferromagnetic", "kind_of_order_is_decided_in_this_method": true, "net_moment_μB_per_formula_unit": 0.0, "site_moments_μB": {"Cu": [1.07, -1.07, 0.94, -0.94], "F2": [0.14, -0.14, 0.02, -0.02]}, "list_of_orders": [{"order": "parallel spins", "energy_meV_per_magnetic_atom": 0}, {"order": "spins opposed in none of the Cu–Cu pairs at 2.98 Å, half at 3.57 Å and all at 5.87 Å", "energy_meV_per_magnetic_atom": 0.2}, {"order": "the ground state's order (spins opposed in all of the Cu–Cu pairs at 2.98 Å, half at 3.57 Å and all at 5.87 Å)", "energy_meV_per_magnetic_atom": 2.0}, {"order": "spins opposed in all of the Cu–Cu pairs at 2.98 Å, half at 3.57 Å and none at 5.87 Å", "energy_meV_per_magnetic_atom": 2.1}]}, "ground_state": {"method": "r²SCAN", "program": "dft", "energy_above_hull_meV_per_atom": 0}, "notes_on_the_results": {"notes": ["By their coarse meshes of k-points, the list's energies can be several meV off.", "Learned potentials relaxed some other structures of this formula and put them higher, and DFT didn't calculate them, so one may still be lower.", "Spins are opposed in all of the Cu–Cu pairs at 2.98 Å and in half at 3.58 Å.", "This is the lowest state found from 16 collinear starts. The list's distances and energies, per Cu, are from rougher runs with fewer k-points, on the structure relaxed from parallel spins. With the two compared states relaxed and with the full k-points, this state lies 19.5 meV per Cu below parallel spins. The list leaves out further states, from +3.1 up. In the list, the state at 0 is a metal.", "In its magnetic order, a distortion strains the crystal by up to 1.8% and shifts atoms by up to 0.02 Å, which is averaged out in the structure that is given. Before that averaging, half of Cu has 6 F (2 at 1.89, 2 at 1.92 and 2 at 1.96 Å) and half has 6 F (4 at 1.92 and 2 at 2.03 Å).", "Without a U, the gap in r²SCAN of a compound with moments on an open d shell can be several times too narrow."]}}